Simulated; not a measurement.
{"formula": "SiP2O7", "space_group": "Pa-3", "property": "the optical frequencies, with the atoms that move in each", "method": {"name": "lattice dynamics at Γ, starting from the crystal as relaxed in vdW-DF-cx", "program": "VASP 6.6.1", "run_in": "vdW-DF-cx", "as_run": ["VASP calculated the vibrations at Γ from displacements in vdW-DF-cx, for the relaxed crystal."], "in_general": "The harmonic frequencies at the zone centre of the primitive cell are calculated in the ground state's own method and magnetic order, for a metal or an insulator. They leave out the longitudinal shift, anharmonicity and the rest of the zone, so they can't show that a crystal is stable. Against 15 or more crystals' measurements, r²SCAN's and HSE06's highest frequency was typically 2 or 3% off, more if soft. Our DFT code gives the force constants, or VASP the forces on displaced atoms, from which our own scripts take them. The scripts impose the crystal's symmetry and the acoustic sum rule, and find the modes.", "caveats": ["This is the small average cell, with straight P–O–P links. The real cubic crystal has a cell 27 times as large, in which most are bent."]}, "notes": ["VASP calculated the vibrations at Γ from displacements in vdW-DF-cx, for the relaxed crystal."], "structure": {"cell": {"a": 7.685}, "sites": [["Si", "4a", 0, 0, 0], ["P", "8c", 0.3798, 0.3798, 0.3798], ["O", "4b", 0.5, 0.5, 0.5], ["O", "24d", 0.0612, 0.6927, 0.3932]], "relaxed_in": "vdW-DF-cx", "starting_structure": "a calculated one from the Materials Project"}, "values": {"lowest_optical_vibration_at_Γ_in_cm⁻¹": 90, "highest_vibration_at_Γ_without_the_longitudinal_shift_in_cm⁻¹": 1320}, "notes_on_the_results": {"notes": ["Optical vibrations at Γ in cm⁻¹, each with the element that has the largest share of its kinetic energy: 90 (×2, 84% O), 97 (×3, 100% O), 102 (78% O), 109 (×3, 85% O), 133 (×3, 92% O), 174 (67% O), 201 (×3, 71% O), 222 (×3, 94% O), 227 (×2, 86% O), 237 (91% O), 241 (×2, 65% O), 255 (×3, 80% O), 258 (×3, 89% O), 314 (×3, 59% O), 359 (×3, 84% O), 359 (×3, 54% O), 366 (×3, 90% O), 370 (97% O), 385 (×2, 63% O), 388 (×3, 88% O), 388 (×2, 93% O), 412 (×3, 87% O), 416 (×2, 91% O), 418 (50% O), 420 (×3, 80% O), 421 (×3, 54% O), 426 (×3, 69% O), 530 (×2, 57% O), 548 (×3, 67% O), 561 (×3, 51% O), 597 (54% Si), 616 (×3, 52% Si), 640 (×3, 45% Si), 652 (×2, 44% Si), 669 (×3, 41% Si), 678 (79% P), 697 (×3, 72% P), 1006 (81% O), 1009 (×3, 79% O), 1112 (×2, 64% O), 1115 (×3, 63% O), 1158 (×3, 87% O), 1158 (×3, 95% O), 1166 (96% O), 1167 (×3, 66% O), 1172 (×2, 65% O), 1186 (×3, 67% O), 1218 (91% O), 1320 (×3, 69% O). In a polar crystal these are the transverse frequencies.", "Each element's frequency in cm⁻¹, if one of its atoms moved in every primitive cell, all in step, with the other atoms held, as a root mean square over sites and directions: Si 525, P 745 and O 659. The root mean square of all the frequencies at Γ, with the three acoustic ones as zero, is 665 cm⁻¹."]}, "run_times": {"this_calculation": ["VASP, vdW-DF-cx forces in one displaced cell for Γ phonons, 10 runs (40 atoms, 3×3×3 k-mesh): 3.2 to 8.8 min each on 16 vCPUs, summing to 68 min."]}}